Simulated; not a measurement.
{"formula": "LaGaO3", "space_group": "R-3c", "property": "point defect", "of": {"defect": "interstitial H"}, "method": {"name": "DD-RSH-CAM supercell at one k-point, with the atoms held where r²SCAN left them after a search in PBEsol, and corrected for its size", "program": "VASP 6.6.1, with our DFT code for the band gap and the permittivities, and pydefect 0.10.1 for the correction", "known_error": "Hydrogen's levels were 0.13 eV from measured ones on average in eight semiconductors, though in wide gaps it came out deep where a shallow state is also seen."}, "notes": ["Charges from +1 to −1 were calculated, in a supercell of 60 atoms whose images lie 9.5 Å apart. There, at one mean-value k-point, away from Γ, VASP relaxed ten defect structures with PBEsol, and then, with r²SCAN, the best at each charge that the defect held. A relaxation stops, often at its first step in the second functional, once it is predicted to gain under 4 meV more in the first or 8 meV in the second, and that gain is counted. One that runs out of steps may have up to 50 meV left. The size correction (after Kumagai and Oba) uses a static permittivity of 25 to 42 by axis.", "VASP then ran DD-RSH-CAM on four of the defect's structures and on the perfect cell, with the atoms held. Those are the states that were stable in r²SCAN or might become so, and the hybrid hasn't tested any other charge. The valence-band top is the perfect cell's highest level, moved by r²SCAN's step from its k-point to the true top, and the gap of 6.5 eV is DD-RSH-CAM's by our DFT code. DD-RSH-CAM's share of exact exchange falls from 100% at short range to 22% at long range, which is the inverse of the crystal's electronic permittivity, and is half way between at 0.3 Å.", "Only its likeliest places were calculated, so a lower one may have been missed. Only the nearest neighbours are listed, so longer bonds may be left out.", "In our tests on nine oxides of Zn, Cd or main-group metals, DD-RSH-CAM's gap was always wider than the measured one, by 0.7 eV on average. So this gap may be too wide, and levels may lie nearer one edge or both than is given.", "The remaining notes are on the crystal's structure and ground state.", "The gap in r²SCAN is typically 20 to 30% too narrow, by our tests."], "caution": "Some of these results are doubtful; see the notes after them.", "values": {"host_band_gap_eV": 6.5, "stable_charges": [1, -1], "transition_levels": [{"charges": "+1/-1", "above_valence_band_eV": 4.88, "below_conduction_band_eV": 1.62}]}, "structure": {"cell": {"a": 5.531, "c": 13.351}, "sites": [["La", "6a", 0, 0, 0.25], ["Ga", "6b", 0, 0, 0], ["O", "18e", 0.4389, 0, 0.25]], "relaxed_in": "r²SCAN", "starting_structure": "a calculated one from the Materials Project"}, "ground_state": {"method": "r²SCAN", "program": "our DFT code", "energy_above_hull_meV_per_atom": 0, "magnetic_order": "none"}, "notes_on_the_results": {"notes": ["As the Fermi level rises through the gap, the defect's charge goes from +1 to −1. (+1/−1) lies 4.88 eV above the valence-band top and 1.62 eV below the conduction-band bottom. It takes more than one electron at once (negative U), and there the charge 0 lies 1.13 eV higher.", "Counting from the valence-band top, the study from r²SCAN's energies, in HSE06's gap of 5.5 eV, has (+1/−1) at 4.09 eV. That puts (+1/−1) 1.38 eV below HSE06's conduction-band bottom.", "At a charge of +1, it has 1 O at 0.99 Å. At a charge of −1, it has 1 Ga at 1.80 Å, 2 O at 2.10 Å and 2 La at 2.15 Å, and one O atom has moved 0.7 Å away from it.", "Much of the conduction-band bottom lies on La, whose 4f levels r²SCAN misplaces, so the defect's levels are less sure than usual.", "Another form of this crystal is 1 meV per atom lower, so this one may be unstable to a distortion that this supercell can't hold."]}, "run_times": {"this_property": ["Our DFT code, r²SCAN DFPT permittivity and Born charges with their ground state (10 atoms, 80 k-points, further k-points of its own for the field's response): 11 s on 4 vCPUs (AMD EPYC 9R45).", "Our DFT code, RPA@r²SCAN dielectric matrix at one q-point with its ground state (10 atoms, 4 k-points, 1,058 empty bands, 150 eV screening cutoff): 8 s on 16 vCPUs (AMD EPYC).", "Our DFT code, DD-RSH-CAM single point (10 atoms, 50 k-points): 18 s on 16 vCPUs (AMD EPYC).", "Our DFT code, DD-RSH-CAM's screened stand-in single point with band energies (10 atoms, 50 k-points, bands at 1 k-point): 22 s on 16 vCPUs (AMD EPYC).", "Our DFT code, r²SCAN single point (10 atoms, 80 k-points): 5 s on 4 vCPUs (AMD EPYC).", "Our DFT code, HSE06 single point with band energies (10 atoms, 50 k-points, bands at 1 k-point): 29 s on 16 vCPUs (AMD EPYC).", "Our DFT code, r²SCAN single point with band energies (10 atoms, 243 k-points, bands at 4 k-points): 6 s on 4 vCPUs (AMD EPYC).", "Our DFT code, r²SCAN DFPT Γ-point phonons, permittivity and Born charges with their ground state (10 atoms, 80 k-points, further k-points of its own for the field's response): 20 s on 16 vCPUs (AMD EPYC).", "pydefect, finite-size charge corrections, 18 runs: 2 to 3 s each on 4 vCPUs, summing to 44 s.", "Its runs, timed or not, include those on the perfect crystal, and the semilocal search for the defect's structures."]}}